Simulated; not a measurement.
{"what": "The passage of one Sb atom through monolayer 1H-MoS₂ with a vacancy of one Mo and three of its S neighbours (cut from the upper face).", "series": ["Metals through monolayer 1H-MoS₂ with a vacancy of one Mo and three of its S neighbours (cut from the upper face) (the metal changes)", "Sb through openings in monolayer 1H-MoS₂ (the opening changes)"], "method": "Plane-wave PAW DFT in our DFT code, with a smooth cutoff about 450 eV, Gaussian smearing of 0.01 eV, a dipole correction and a search for lower electronic states at each minimum and top. Structures, and every value that names no other method, are from r²SCAN+rVV10 on Γ alone, at its own lattice constant. The values of HSE06+rVV10, rev-vdW-DF2, RPBE are single points at those structures, and not their own minima or saddles. HSE06's rVV10 has our DFT code's own fitted damping. RPBE has no dispersion. Each value under energies includes the change that r²SCAN+rVV10 gave on a Γ-centred 3×3 k-mesh. The periodic cell is neutral, with one guest, and the sheet free-standing, with no substrate, metal film or field. Energies are static, with no zero-point or thermal terms, and with collinear spin and no spin–orbit coupling.", "search": "The learned potential PET-MAD-S 1.6 proposed the structures: it dropped the atom on up to ten spots of each face (or of one, where they're alike) and put it at 16 random places in the sheet, all within 2.4 Å of the defect's middle, and relaxed 10 ways through, of which 1 had its minima relaxed in DFT. The minima and tops given here were then relaxed in r²SCAN+rVV10, with every atom free and the cell fixed, the tops by a climbing elastic band. The atom was also dropped into the widest channel in r²SCAN+rVV10 itself. The path is the lowest over all those hops, which may be joined through copies by symmetry. Hops that looked far lower than the highest weren't climbed. No path was tried on which the atom stays behind in place of one of the sheet's, so a lower route may exist.", "lab_check": "The barriers are unchecked, as we found no measured one for a metal's passage through a known opening. Against related measurements, mostly on supported sheets or bulk crystals, r²SCAN+rVV10 missed two of our marks. Taking a top under the free atom's energy plus 0.3 eV as passable, it gave 4 of 5 reported outcomes (3 of them inferred with DFT's help), but not the only one that was blocked, Au at bilayer silica. For K on graphene it gave a binding 46% (0.46 eV) stronger, and a height just over 7% lower, than those on graphite, against marks of 25% and 7%. It met our marks on 6 bond lengths in graphene's holes (1.2% off on average; 4 are EXAFS fits of N-doped carbon powders) and on adatoms' sites and magnetism (5 of 6 right, but not Co's site).", "known_errors": "The search can miss a lower path or minimum. A second one, with other random starts and twice the effort, moved 5 of 58 random cases' barriers by over 0.1 eV: one down by 0.4 eV (53%), and four up by 8 to 14%. Another learned potential led DFT to a barrier over 0.1 eV lower in 2 of 27 (by 4 to 5%), and to such a deeper minimum in 1 of 28 (by 7% of its binding). Cells about twice as large moved 10 barriers by 0.05 eV on average (1.5% of their mean, but 45% of the smallest), and their binding energies by up to 7%, though the cases that depend most on the k-mesh weren't among them. In 4 cases VASP, on the same structures, differed by up to 0.02 eV in the barrier (at most 8%) and up to 0.13 eV in the binding energy (29% of that one).", "definitions": "A minimum counts if the guest has pulled none of the sheet's atoms from its place and lies within 3.2 Å of the defect's axis, or else only where no other was found. A landing is the lowest such one that an atom dropped from that side relaxed into, which can lie within the sheet, or at which the proposed paths stopped at over 2.1 Å from the middle on that side, if the way from there has the same top. A barrier is the path's top over that landing, so it leaves out the energy to get away again afterwards. The binding energy is the free atom's and the empty sheet's, less that of the deepest minimum that counts, which needn't lie on the path. A height is over the sheet's middle plane, as that lies about the atom. The solid metal is rhombohedral Sb.", "empty_sheet": {"cell": "Mo26S51", "unstrained_lattice_constant_A": 3.172, "faces_are_alike": false, "widest_straight_channel_radius_to_the_nuclei_A": 1.73, "cell_moment_muB": {"r²SCAN+rVV10": 0.0, "HSE06+rVV10": 0.0, "rev-vdW-DF2": 0.0, "RPBE": 0.0}, "highest_filled_and_lowest_empty_level_from_the_upper_vacuum_eV": {"r²SCAN+rVV10": [-5.88, -4.88], "HSE06+rVV10": [-6.18, -4.74]}, "about": "This is the lowest form that was found from starts near the plain cut. One whose atoms have hopped to other sites could be lower.", "largest_move_as_the_opening_relaxed_A": 2.43, "rebuilt": "Its lowest form that was found, which is used here, has moved one S from a height of -1.6 to 0.8 Å."}, "free_atom_moment_muB": {"r²SCAN+rVV10": 3.0, "HSE06+rVV10": 3.0, "rev-vdW-DF2": 3.0, "RPBE": 3.0}, "outcome": "In r²SCAN+rVV10 the opening holds the atom 2.3 eV more tightly than the perfect sheet does, so getting away costs more than passing.", "energies": {"barrier_from_above_eV": {"r²SCAN+rVV10": 1.13, "HSE06+rVV10": 1.19, "rev-vdW-DF2": 1.14, "RPBE": 1.01}, "barrier_from_below_eV": {"r²SCAN+rVV10": 1.0, "HSE06+rVV10": 1.07, "rev-vdW-DF2": 1.03, "RPBE": 0.92}, "binding_energy_eV": {"r²SCAN+rVV10": 2.59, "HSE06+rVV10": 2.98, "rev-vdW-DF2": 2.79, "RPBE": 1.81}, "top_over_the_free_atom_eV": {"r²SCAN+rVV10": -1.46, "HSE06+rVV10": -1.79, "rev-vdW-DF2": -1.65, "RPBE": -0.79}, "deepest_minimum_over_the_solid_metal_eV": {"r²SCAN+rVV10": 0.2}, "top_over_the_solid_metal_eV": {"r²SCAN+rVV10": 1.33}, "deepest_minimum_over_an_adatom_on_the_perfect_sheet_eV": {"r²SCAN+rVV10": -2.31, "HSE06+rVV10": -2.68, "rev-vdW-DF2": -2.3, "RPBE": -2.01}, "top_over_an_adatom_on_the_perfect_sheet_eV": {"r²SCAN+rVV10": -1.18, "HSE06+rVV10": -1.49, "rev-vdW-DF2": -1.16, "RPBE": -0.99}}, "agreement": {"barrier_from_above": "The 4 functionals span 0.18 eV (16% of r²SCAN+rVV10's value), and agree on the sign.", "binding_energy": "The 4 functionals span 1.17 eV (45% of r²SCAN+rVV10's value), and agree on the sign.", "top_over_the_free_atom": "The 4 functionals span 1.00 eV (68% of r²SCAN+rVV10's value), and agree on the sign."}, "rates": {"about": "log₁₀ of the passages a second of an atom at the upper landing, by Arrhenius's law with an assumed, and not calculated, attempt frequency of 10¹³ per second. It leaves out getting away on the far side, and the atom's leaving by easier ways.", "at_100_C": {"r²SCAN+rVV10": -2.3, "HSE06+rVV10": -3.1, "rev-vdW-DF2": -2.4, "RPBE": -0.6, "spread_in_decades": 2.4}, "at_400_C": {"r²SCAN+rVV10": 4.5, "HSE06+rVV10": 4.1, "rev-vdW-DF2": 4.5, "RPBE": 5.4, "spread_in_decades": 1.3}}, "landing_from_above": {"height_A": 1.77, "nearest_neighbours_A": {"S": [2.64], "Mo": [2.76, 2.81]}, "guest_hirshfeld_moment_muB": 0.04, "guest_bader_charge_e": 0.35, "largest_move_of_a_sheet_atom_A": 0.33, "cell_moment_muB": {"r²SCAN+rVV10": 1.0, "HSE06+rVV10": 1.0, "rev-vdW-DF2": 1.0, "RPBE": 1.0}, "highest_filled_and_lowest_empty_level_from_the_upper_vacuum_eV": {"r²SCAN+rVV10": [-5.67, -5.2], "HSE06+rVV10": [-6.01, -5.05]}}, "landing_from_below": {"height_A": -2.14, "nearest_neighbours_A": {"Mo": [2.77, 2.77]}, "guest_hirshfeld_moment_muB": 0.07, "guest_bader_charge_e": 0.47, "largest_move_of_a_sheet_atom_A": 0.31, "cell_moment_muB": {"r²SCAN+rVV10": 1.0, "HSE06+rVV10": 1.0, "rev-vdW-DF2": 1.0, "RPBE": 1.0}, "highest_filled_and_lowest_empty_level_from_the_upper_vacuum_eV": {"r²SCAN+rVV10": [-5.73, -5.32], "HSE06+rVV10": [-6.02, -5.17]}}, "top_of_the_path": {"height_A": -1.21, "nearest_neighbours_A": {"S": [2.46, 2.53, 2.57], "Mo": [2.63, 3.02, 3.12]}, "guest_hirshfeld_moment_muB": 0.06, "guest_bader_charge_e": 0.73, "largest_move_of_a_sheet_atom_A": 1.02, "cell_moment_muB": {"r²SCAN+rVV10": 1.0, "HSE06+rVV10": 1.0, "rev-vdW-DF2": 1.0, "RPBE": 1.0}, "highest_filled_and_lowest_empty_level_from_the_upper_vacuum_eV": {"r²SCAN+rVV10": [-5.72, -5.26], "HSE06+rVV10": [-5.97, -5.14]}, "energy_of_bending_the_sheet_alone_eV": 1.96}, "path": {"about": "From above to below, in r²SCAN+rVV10, without the finer mesh. Energies count from the landing from above, and the images' include the smearing's entropy.", "steps": [{"minimum_eV": 0.0, "height_A": 1.77, "nearest_neighbours_A": {"S": [2.64], "Mo": [2.76, 2.81]}}, {"hop": "climbed", "top_eV": 1.16, "images_height_A": [1.77, 1.39, 0.83, 0.36, -0.15, -0.54, -1.21, -1.64, -2.14], "images_eV": [0.0, 0.32, 0.72, 0.89, 0.87, 0.94, 1.16, 0.53, 0.14], "images_cell_moment_muB": [1.0, 1.0, 1.0, 1.0, 1.0, 1.0, 1.0, 1.0, 1.0]}, {"minimum_eV": 0.14, "height_A": -2.14, "nearest_neighbours_A": {"Mo": [2.77, 2.77]}}], "crosses_this_far_from_the_axis_A": 0.5}, "structures": {"about": "Cartesian positions in Å, from r²SCAN+rVV10, of the guest and of 24 of the sheet's atoms about its way.", "cell": [[14.276, 8.242, 0.0], [-14.276, 8.242, 0.0], [0.0, 0.0, 17.0]], "empty": ["Mo 4.71 -2.72 0.00", "Mo 3.17 0.05 -0.02", "S 4.70 -0.86 1.54", "S 4.72 -0.91 -1.57", "S -3.02 1.74 1.44", "S -3.20 1.85 -1.69", "S 1.18 -0.68 0.83", "Mo -1.60 2.76 -0.19", "S 0.07 1.60 -1.20", "S -1.56 4.50 1.46", "S -1.61 4.60 -1.66", "Mo 1.65 2.79 -0.08", "S 3.13 1.86 1.53", "S 3.20 1.80 -1.61", "S 1.57 4.56 1.51", "S 1.64 4.57 -1.62", "Mo -1.59 -2.82 -0.08", "S -0.04 -3.64 1.53", "S 0.04 -3.67 -1.61", "Mo 1.54 -2.77 -0.02", "S 3.09 -3.64 1.54", "S 3.15 -3.63 -1.57", "Mo -3.19 0.00 -0.19", "S -1.35 -0.86 -1.20"], "landing_from_above": ["Sb 0.01 1.53 1.81", "Mo 4.71 -2.72 -0.02", "Mo 3.24 0.04 -0.05", "S 4.75 -0.87 1.52", "S 4.75 -0.93 -1.61", "S -3.19 1.76 1.49", "S -3.20 1.81 -1.64", "S 1.21 -0.59 0.79", "Mo -1.63 2.70 -0.08", "S 0.07 1.78 -1.47", "S -1.57 4.50 1.52", "S -1.57 4.57 -1.60", "Mo 1.68 2.77 -0.08", "S 3.22 1.85 1.50", "S 3.22 1.80 -1.65", "S 1.60 4.55 1.53", "S 1.60 4.61 -1.60", "Mo -1.59 -2.81 -0.07", "S -0.06 -3.63 1.56", "S 0.02 -3.66 -1.60", "Mo 1.50 -2.74 0.00", "S 3.09 -3.62 1.53", "S 3.11 -3.61 -1.56", "Mo -3.21 -0.02 -0.11", "S -1.30 -0.79 -1.05"], "landing_from_below": ["Sb 1.42 -0.84 -1.99", "Mo 4.72 -2.73 -0.04", "Mo 3.18 0.08 -0.07", "S 4.71 -0.90 1.51", "S 4.74 -0.90 -1.61", "S -3.01 1.74 1.43", "S -3.20 1.85 -1.72", "S 1.32 -0.76 1.10", "Mo -1.60 2.76 -0.20", "S 0.10 1.64 -1.25", "S -1.56 4.49 1.46", "S -1.61 4.60 -1.67", "Mo 1.65 2.83 -0.11", "S 3.11 1.89 1.52", "S 3.23 1.88 -1.63", "S 1.56 4.58 1.51", "S 1.64 4.62 -1.63", "Mo -1.61 -2.85 -0.09", "S -0.07 -3.65 1.54", "S -0.01 -3.75 -1.62", "Mo 1.52 -2.81 -0.06", "S 3.14 -3.64 1.52", "S 3.15 -3.66 -1.61", "Mo -3.17 0.01 -0.20", "S -1.32 -0.89 -1.18"], "top_of_the_path": ["Sb 0.84 -0.02 -1.18", "Mo 4.71 -2.71 0.02", "Mo 3.22 0.09 -0.08", "S 4.69 -0.87 1.57", "S 4.77 -0.92 -1.57", "S -2.94 1.78 1.39", "S -3.22 1.82 -1.69", "S 1.25 -0.79 1.23", "Mo -1.52 2.77 -0.28", "S -0.03 2.10 -2.07", "S -1.49 4.46 1.40", "S -1.63 4.64 -1.71", "Mo 1.56 2.78 -0.28", "S 3.04 1.90 1.44", "S 3.28 1.86 -1.70", "S 1.53 4.48 1.40", "S 1.65 4.64 -1.72", "Mo -1.60 -2.85 -0.03", "S -0.06 -3.69 1.59", "S 0.01 -3.69 -1.58", "Mo 1.49 -2.81 0.05", "S 3.11 -3.65 1.57", "S 3.12 -3.63 -1.52", "Mo -3.19 -0.01 -0.12", "S -1.51 -0.94 -1.40"]}, "run_times": ["relaxation with r²SCAN+rVV10 in our DFT code (3 atoms): 6 s on 8 vCPUs (AMD EPYC).", "starting structures, relaxed by the learned potential PET-MAD-S 1.6 (77 atoms): 66 s on 4 vCPUs (AMD EPYC).", "r²SCAN+rVV10 relaxations in our DFT code, with searches for lower electronic states, 32 runs (77 to 78 atoms): 94 to 621 s each on 16 vCPUs (AMD EPYC, Intel Xeon).", "a search for resting places and paths, by the learned potential PET-MAD-S 1.6 (78 atoms): 550 s on 8 vCPUs (Intel Xeon).", "r²SCAN+rVV10 climbing elastic band in our DFT code, with a search for lower electronic states at its top (78 atoms): 1,702 s on 16 vCPUs (AMD EPYC).", "single points in our DFT code, with searches for lower electronic states, by r²SCAN+rVV10, rev-vdW-DF2, RPBE, 5 runs (1 to 78 atoms): 48 to 1,046 s each on 16 vCPUs (AMD EPYC).", "HSE06+rVV10 single point in our DFT code, started from r²SCAN+rVV10's, with searches for lower electronic states, 5 runs (1 to 78 atoms): 15 to 110 s each on one H200.", "single points in our DFT code, with searches for lower electronic states, by r²SCAN+rVV10 (77 atoms): 437 s on 16 vCPUs (Intel Xeon).", "r²SCAN+rVV10 relaxation of the solid metal in our DFT code (2 atoms): 16 s on 8 vCPUs (AMD EPYC)."]}